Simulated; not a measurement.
{"material": "amorphous SiO₂/largely crystalline HfO₂ with an oxide layer of 75% Ag and 25% Be", "family": "dipole layers between amorphous silica and largely crystalline hafnia", "design": {"dopant": "Be", "codopant": "Ag", "share": 75}, "added_cations_1e14_per_cm2": {"Ag": 5.44, "Be": 1.81}, "method": "Learned potentials made this structure. NEP89 quenched the two films, and PET-MAD relaxed them, and then, with every mass set to 25 u, melted the middle of the stack at 5000 K, held it at 3200 K for 4.5 ps, cooled it to 1400 K in 9 ps and then to 100 K, and relaxed it. r²SCAN at 500 eV (PAW, Γ point, dipole correction) then relaxed it for up to 12 steps, towards 0.12 eV/Å. Atoms tagged 0 stayed where the potentials put them, and those tagged 2 moved as one body. The undoped stacks' and crystalline oxides' values were calculated beforehand in the DFT code, with the same PAW files. A threshold shift is the vacuum step of a blank, which is the same stack with a layer of HfO₂, less this stack's.", "check_against_measurements": "This method missed its check: for six elements, differences between mean shifts were 0.32 V off, where 0.25 was allowed and predicting no change gives 0.44. That supports a large change's direction, and not its size. The other quantities are unchecked. No measured shift was compared for Ag. No measured shift was compared for Be.", "limits": "There is no silicon channel, gate metal or fixed charge, and the layer was put at the interface by hand. The potentials have no explicit long-range electrostatics. PET-MAD's energies favour large dipoles more than r²SCAN's do, so it probably exaggerates differences between layers. The slab's free faces can set its gap. The melt's height is fixed by an assumed volume for each oxide, which the added thickness mostly repeats.", "note": "This is one small glass. Its step scatters from glass to glass by 0.6 to 1.2 V, depending on the layer, so only the mean of many is a prediction. A state's shares are as the DFT code divides it among the atoms, and another division would give other shares.", "zero_of_the_shifts": "The blank only adds HfO₂ to HfO₂, which should shift nothing, yet its vacuum step lies 0.26 ± 0.05 V from that of the stack with no layer, for an unknown cause. So the zero of these shifts is unsure by about that much, and those from the blank were mostly more negative than the measured ones.", "threshold_shift_of_all_cells_V": {"mean": -0.872, "standard_error": 0.078, "cells": 122, "mean_from_the_stack_with_no_layer": -0.612}, "r2SCAN": {"vacuum_step_hafnia_less_silica_eV": -1.087, "slab_gap_eV": 2.066, "highest_filled_state_shares": {"O": 0.53, "Si": 0.03, "Hf": 0.01, "Ag": 0.43, "Be": 0.0}, "lowest_empty_state_shares": {"O": 0.35, "Si": 0.02, "Hf": 0.04, "Ag": 0.58, "Be": 0.01}, "threshold_shift_V": -0.282, "largest_force_left_eV_per_angstrom": 0.079, "dopants": {"Ag": {"effective_coordination_number": 3.12, "oxygen_bond_angstrom": 2.323, "share_of_its_oxygens_on_Si": 0.31, "share_of_its_oxygens_on_Hf": 0.81}, "Be": {"effective_coordination_number": 2.93, "oxygen_bond_angstrom": 1.551, "share_of_its_oxygens_on_Si": 0.5, "share_of_its_oxygens_on_Hf": 0.67}}, "Si_O_Si_bridges": 43, "oxygens_on_one_Si": 10, "O_O_bonds": 0}, "structure_from_the_learned_potentials": {"cell_angstrom": [10.5, 10.5, 28.0], "elements": "O O Si O O O O Si Si O O Si O O O Si O O Si Si Si O O Si O O O Si O O Si Si O O O O O Si Si O O O Si Si O O Si O O Si O O O O O O O O O Si O Si Si O O O O Si Si O O Si Hf O O O Hf Hf O O O Hf O Hf O Hf Hf O O Hf Hf O O O O Hf O O O O Hf Hf O Hf Hf O O O O O O O O O Hf Hf Hf Hf O O O O O Hf O O Hf O O O O Hf O O O Hf Hf O O O Hf O O O O O Ag Ag Ag Ag O Ag O Be Ag O Be", "tags": "1000101110101100011011011111001100111011010100010001010111100101000010001122121211112122222221222112121221121122111212221221111111121222112212211111111111111", "positions_angstrom": [[1.53, 2.485, 15.392], [0.514, 7.755, 7.854], [7.578, 5.099, 5.892], [5.448, 2.96, 7.246], [9.999, 0.031, 11.026], [6.96, 9.418, 5.675], [9.802, 8.006, 11.433], [2.917, 2.041, 16.108], [2.668, 0.504, 9.36], [1.35, 4.02, 5.308], [2.32, 9.147, 13.2], [0.034, 3.964, 6.292], [1.282, 1.371, 9.63], [4.787, 9.074, 12.425], [3.249, 5.728, 5.538], [6.077, 6.374, 8.146], [7.47, 6.648, 5.318], [9.832, 6.18, 9.547], [10.194, 1.212, 9.893], [3.808, 7.034, 6.302], [7.733, 2.56, 10.421], [9.371, 2.468, 10.535], [5.039, 7.69, 5.473], [5.06, 0.198, 15.318], [3.434, 5.182, 11.454], [8.3, 9.267, 9.528], [7.175, 1.028, 10.407], [6.17, 4.261, 9.956], [6.71, 7.757, 7.579], [0.316, 5.029, 7.484], [6.967, 10.222, 9.44], [3.214, 9.104, 11.839], [4.504, 6.445, 7.676], [2.979, 3.756, 7.379], [4.015, 1.435, 15.028], [3.093, 10.4, 10.828], [8.682, 5.668, 11.834], [4.164, 3.02, 8.203], [9.931, 6.378, 11.15], [7.658, 9.42, 12.024], [4.05, 3.232, 5.055], [1.955, 6.058, 9.3], [5.555, 2.891, 5.64], [8.953, 9.276, 11.009], [9.461, 0.794, 8.486], [3.743, 1.508, 8.612], [9.966, 0.881, 6.956], [5.888, 9.182, 10.148], [0.534, 10.145, 6.644], [2.902, 4.169, 5.788], [2.411, 9.718, 8.383], [6.193, 5.89, 9.703], [6.595, 4.036, 5.128], [7.328, 3.411, 9.106], [0.008, 2.388, 6.68], [6.48, 7.293, 12.529], [2.877, 7.766, 11.025], [6.749, 3.544, 11.363], [0.913, 6.014, 11.684], [0.559, 6.25, 8.494], [9.084, 4.483, 5.726], [6.197, 8.73, 11.698], [1.488, 8.949, 7.298], [4.69, 3.76, 9.533], [8.576, 0.774, 6.146], [6.12, 1.372, 5.465], [6.996, 5.216, 7.427], [7.029, 0.372, 6.401], [2.374, 6.187, 10.897], [2.605, 8.134, 6.412], [6.599, 0.377, 8.025], [6.583, 7.89, 5.954], [1.593, 9.74, 17.671], [8.182, 0.042, 17.185], [6.491, 5.606, 22.937], [1.572, 0.358, 21.131], [4.122, 3.736, 18.764], [2.683, 9.105, 21.413], [6.407, 5.836, 15.198], [9.349, 3.856, 20.932], [5.47, 2.119, 18.89], [9.581, 8.061, 15.358], [5.333, 9.247, 19.01], [9.284, 4.05, 18.77], [4.049, 2.108, 22.901], [2.452, 8.064, 15.046], [0.097, 0.355, 22.518], [4.102, 0.359, 20.937], [9.298, 2.108, 22.892], [2.686, 2.108, 21.422], [7.933, 5.605, 21.409], [9.296, 5.611, 22.888], [6.493, 9.101, 22.937], [0.408, 0.875, 17.94], [1.24, 2.106, 22.945], [5.348, 0.352, 22.522], [4.1, 3.855, 20.938], [0.086, 8.895, 18.687], [3.803, 6.706, 14.498], [6.819, 3.854, 21.13], [4.034, 7.551, 18.703], [5.346, 7.353, 22.515], [0.872, 9.264, 15.836], [5.347, 3.854, 22.523], [7.935, 2.105, 21.415], [0.132, 5.506, 18.669], [3.337, 5.672, 19.176], [1.57, 3.856, 21.132], [7.02, 8.668, 15.487], [5.747, 7.251, 17.556], [9.347, 7.355, 20.926], [6.819, 0.354, 21.128], [9.09, 9.884, 14.57], [8.699, 6.963, 14.035], [6.98, 5.658, 17.075], [0.094, 3.856, 22.52], [6.791, 9.097, 17.595], [2.683, 5.608, 21.415], [1.239, 5.608, 22.939], [9.351, 0.36, 20.93], [2.862, 8.016, 17.083], [4.097, 7.353, 20.931], [6.492, 2.102, 22.941], [4.323, 0.58, 18.822], [8.565, 2.15, 19.238], [8.508, 4.168, 16.919], [9.291, 0.27, 18.799], [2.948, 2.097, 19.381], [3.445, 3.336, 16.902], [0.805, 6.826, 15.127], [2.932, 0.713, 17.147], [0.094, 7.355, 22.512], [8.088, 8.967, 19.266], [1.566, 7.356, 21.12], [4.049, 9.104, 22.887], [7.933, 9.105, 21.407], [5.629, 7.49, 14.473], [2.817, 9.234, 19.284], [6.817, 7.355, 21.12], [1.241, 9.103, 22.937], [9.605, 7.195, 18.886], [9.298, 9.106, 22.883], [4.048, 5.608, 22.893], [5.752, 4.518, 17.926], [8.072, 5.611, 19.204], [5.48, 0.144, 16.928], [3.636, 4.638, 13.512], [9.137, 4.917, 14.881], [1.355, 4.686, 15.302], [6.996, 2.217, 17.145], [4.392, 9.198, 15.074], [0.395, 10.271, 13.231], [8.643, 7.329, 17.079], [7.559, 10.012, 14.766], [10.228, 1.19, 15.521], [6.413, 0.465, 14.489], [7.941, 6.578, 12.768]]}, "structure_after_r2SCAN": {"cell_angstrom": [10.5, 10.5, 28.0], "elements": "O O Si O O O O Si Si O O Si O O O Si O O Si Si Si O O Si O O O Si O O Si Si O O O O O Si Si O O O Si Si O O Si O O Si O O O O O O O O O Si O Si Si O O O O Si Si O O Si Hf O O O Hf Hf O O O Hf O Hf O Hf Hf O O Hf Hf O O O O Hf O O O O Hf Hf O Hf Hf O O O O O O O O O Hf Hf Hf Hf O O O O O Hf O O Hf O O O O Hf O O O Hf Hf O O O Hf O O O O O Ag Ag Ag Ag O Ag O Be Ag O Be", "tags": "1000101110101100011011011111001100111011010100010001010111100101000010001122121211112122222221222112121221121122111212221221111111121222112212211111111111111", "positions_angstrom": [[1.468, 3.077, 15.34], [0.514, 7.755, 7.854], [7.578, 5.099, 5.892], [5.448, 2.96, 7.246], [9.99, 0.095, 11.018], [6.96, 9.418, 5.675], [9.844, 8.083, 11.365], [2.858, 2.646, 16.055], [2.658, 0.525, 9.334], [1.35, 4.02, 5.308], [2.266, 9.418, 13.144], [0.034, 3.964, 6.292], [1.276, 1.398, 9.584], [4.783, 9.195, 12.434], [3.249, 5.728, 5.538], [6.077, 6.374, 8.146], [7.47, 6.648, 5.318], [9.849, 6.155, 9.585], [10.195, 1.253, 9.874], [3.808, 7.034, 6.302], [7.744, 2.596, 10.403], [9.383, 2.522, 10.504], [5.039, 7.69, 5.473], [4.972, 0.759, 15.256], [3.457, 5.29, 11.468], [8.292, 9.294, 9.517], [7.19, 1.066, 10.398], [6.168, 4.275, 9.952], [6.71, 7.757, 7.579], [0.316, 5.029, 7.484], [6.97, 10.258, 9.443], [3.195, 9.229, 11.837], [4.504, 6.445, 7.676], [2.979, 3.756, 7.379], [3.924, 1.994, 14.974], [3.119, 10.482, 10.793], [8.707, 5.83, 11.991], [4.164, 3.02, 8.203], [9.942, 6.446, 11.184], [7.655, 9.493, 11.994], [4.05, 3.232, 5.055], [1.96, 6.115, 9.311], [5.555, 2.891, 5.64], [8.957, 9.334, 10.992], [9.461, 0.794, 8.486], [3.743, 1.508, 8.612], [9.966, 0.881, 6.956], [5.867, 9.237, 10.133], [0.534, 10.145, 6.644], [2.902, 4.169, 5.788], [2.411, 9.718, 8.383], [6.205, 5.902, 9.702], [6.595, 4.036, 5.128], [7.314, 3.422, 9.079], [0.008, 2.388, 6.68], [6.434, 7.415, 12.529], [2.859, 7.865, 11.066], [6.781, 3.583, 11.347], [0.93, 6.091, 11.706], [0.559, 6.25, 8.494], [9.084, 4.483, 5.726], [6.183, 8.809, 11.677], [1.488, 8.949, 7.298], [4.687, 3.777, 9.527], [8.576, 0.774, 6.146], [6.12, 1.372, 5.465], [6.996, 5.216, 7.427], [7.029, 0.372, 6.401], [2.378, 6.279, 10.908], [2.605, 8.134, 6.412], [6.599, 0.377, 8.025], [6.583, 7.89, 5.954], [1.48, 10.381, 17.621], [8.05, 0.715, 17.139], [6.4, 6.316, 22.912], [1.481, 1.068, 21.106], [4.023, 4.406, 18.726], [2.592, 9.814, 21.387], [6.373, 6.398, 15.249], [9.258, 4.566, 20.907], [5.357, 2.772, 18.895], [9.503, 8.581, 15.306], [5.252, 9.93, 19.008], [9.264, 4.74, 18.77], [3.958, 2.818, 22.876], [2.39, 8.558, 15.083], [0.006, 1.064, 22.493], [4.011, 1.068, 20.912], [9.206, 2.817, 22.867], [2.595, 2.817, 21.396], [7.842, 6.315, 21.384], [9.205, 6.32, 22.863], [6.402, 9.81, 22.912], [0.264, 1.513, 17.781], [1.149, 2.816, 22.92], [5.257, 1.062, 22.496], [4.008, 4.564, 20.912], [0.008, 9.606, 18.721], [3.767, 7.195, 14.635], [6.727, 4.563, 21.105], [3.956, 8.229, 18.703], [5.255, 8.062, 22.49], [0.8, 9.81, 15.799], [5.256, 4.564, 22.497], [7.844, 2.814, 21.389], [0.082, 6.226, 18.679], [3.258, 6.352, 19.158], [1.478, 4.566, 21.106], [6.94, 9.222, 15.474], [5.682, 7.892, 17.597], [9.256, 8.064, 20.9], [6.728, 1.064, 21.102], [9.016, 10.414, 14.529], [8.636, 7.443, 14.019], [6.932, 6.302, 17.13], [0.003, 4.565, 22.495], [6.688, 9.754, 17.586], [2.592, 6.317, 21.39], [1.148, 6.318, 22.914], [9.26, 1.069, 20.905], [2.784, 8.648, 17.095], [4.006, 8.063, 20.906], [6.401, 2.812, 22.916], [4.207, 1.242, 18.793], [8.497, 2.847, 19.207], [8.466, 4.842, 16.948], [9.181, 0.968, 18.74], [2.829, 2.793, 19.339], [3.422, 3.94, 16.833], [0.733, 7.354, 15.118], [2.818, 1.354, 17.122], [0.003, 8.065, 22.487], [7.996, 9.664, 19.233], [1.475, 8.066, 21.095], [3.958, 9.813, 22.862], [7.842, 9.814, 21.382], [5.572, 8.003, 14.474], [2.725, 9.936, 19.251], [6.726, 8.065, 21.094], [1.15, 9.812, 22.912], [9.543, 7.894, 18.878], [9.207, 9.816, 22.857], [3.956, 6.318, 22.867], [5.697, 5.152, 17.955], [8.025, 6.304, 19.193], [5.361, 0.75, 16.876], [3.598, 5.159, 13.59], [9.007, 5.302, 14.792], [1.228, 5.236, 15.238], [6.86, 2.903, 17.083], [4.304, 9.759, 15.016], [0.405, 10.694, 13.234], [8.606, 7.962, 17.063], [7.482, 10.558, 14.755], [10.178, 1.763, 15.37], [6.333, 0.991, 14.426], [7.919, 6.836, 12.822]]}, "run_times": ["melt and quench of 2 cells with the learned potential PET-MAD, 64 runs (157 atoms): 2,013 to 5,368 s each on 4 vCPUs (AMD EPYC, Intel Xeon).", "r²SCAN relaxation, 124 runs (157 atoms): 107 to 749 s each on 16 vCPUs (AMD EPYC, Intel Xeon).", "HSE06 single point, 4 runs (157 atoms): 592 to 692 s each on 16 vCPUs (AMD EPYC)."]}